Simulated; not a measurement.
{"formula": "K3Bi3SnS8", "space_group": "R-3m", "property": "orbital make-up of the electronic states", "method": {"name": "r²SCAN+rVV10, with Löwdin's projections of the states", "program": "our DFT code", "known_error": "In our tests on 61 crystals, our DFT code and VASP agreed within 0.05 eV on a centre and 1 point on a share nine times in ten, but another choice of orbitals often changes a share by 10 to 60% of itself, and typically moves a centre by 0.1 eV, or by 0.3 for an early metal's d and 0.7 for a metal's p."}, "notes": ["Our DFT code projects the states on free atoms' orbitals, made orthogonal by Löwdin's method, and our own script averages over energy, so counts and shares are approximate.", "A shell's centre is the mean energy of the middle 80% of its filled states, over all its element's atoms, and its marks are the means around their 10% and 90% points. Its count includes its share of the bonds, so a formally empty shell has one too.", "Energies are from the valence-band top, and states are counted down to −17 eV. A shell may have gaps between its marks, so its centre is a mean and needn't be a level. Weight in a distant band can pull a mark far out, and the centre too.", "The shares of the highest filled and the lowest empty state are means over any states that are degenerate with them. Those within 0.3 eV can differ, since a flatter band nearby can outweigh that state.", "The rest of the states lies in shells that aren't named, such as most elements' outer s, or in no orbital, as between the atoms. Most metals' empty p shells aren't projected on, so their neighbours' counts and shares take in part of that weight.", "These states are calculated without spin–orbit coupling, which would split Bi 6p and Sn 5p."], "caution": "The crystal's structure or ground state is in some doubt; see the notes after the results.", "structure": {"cell": {"a": 8.027, "c": 22.472}, "sites": [["K", "9d", 0.5, 0, 0.5], ["Bi", "9e", 0.5, 0, 0], ["Sn", "3a", 0, 0, 0], ["S", "6c", 0, 0, 0.262], ["S", "18h", 0.1532, 0.8468, 0.0663]], "relaxed_in": "r²SCAN+rVV10", "starting_structure": "a calculated one from the Alexandria database"}, "values": {"filled_shells": {"K 3p": {"electrons_per_atom": 6.0, "centre_eV": -13.09, "lower_mark_eV": -13.3, "upper_mark_eV": -12.7}, "Bi 6s": {"electrons_per_atom": 2.0, "centre_eV": -9.52, "lower_mark_eV": -13.1, "upper_mark_eV": -2.1}, "Bi 6p": {"electrons_per_atom": 2.1, "centre_eV": null, "lower_mark_eV": null, "upper_mark_eV": -2.0}, "Sn 5s": {"electrons_per_atom": 1.2, "centre_eV": -7.58, "lower_mark_eV": -13.2, "upper_mark_eV": -6.2}, "Sn 5p": {"electrons_per_atom": 2.0, "centre_eV": null, "lower_mark_eV": null, "upper_mark_eV": -2.3}, "S 3p": {"electrons_per_atom": 4.8, "centre_eV": -1.88, "lower_mark_eV": -4.3, "upper_mark_eV": -0.5}}, "shares_within_0.3_eV_of_the_valence_band_top_percent": {"S 3p": 84, "Bi 6s": 13, "Bi 6p": 1, "the rest": 3}, "shares_within_0.3_eV_of_the_conduction_band_bottom_percent": {"S 3p": 48, "Sn 5s": 31, "Bi 6p": 1, "the rest": 20}, "shares_of_the_highest_filled_state_percent": {"S 3p": 85, "Bi 6s": 13, "the rest": 2}, "shares_of_the_lowest_empty_state_percent": {"S 3p": 46, "Sn 5s": 31, "the rest": 23}}, "ground_state": {"method": "r²SCAN+rVV10", "program": "our DFT code", "energy_above_hull_meV_per_atom": 12, "magnetic_order": "none"}, "notes_on_the_results": {"notes": ["Part of Bi 6p lies far down, among the s bands, which pull its lower mark down to −11.8 eV, and can pull its centre too, which comes out at −4.00 eV, so neither is given as a value.", "Part of Sn 5p lies far down, among the s bands, which pull its lower mark down to −12.7 eV, and can pull its centre too, which comes out at −5.80 eV, so neither is given as a value.", "The highest energy at which K 3p holds most of the states is −12.78 eV, with no empty range between that and the next filled states.", "The remaining notes are on the crystal's structure and ground state.", "Spin–orbit coupling narrows the gap in r²SCAN+rVV10 little, if at all. In our tests on such compounds of Pb, Bi or Po, that gap was typically 20 to 30% narrower than HSE06's, which may itself be too wide."]}, "run_times": {"this_property": ["Our DFT code, r²SCAN+rVV10 single point with density of states (15 atoms, 4×4×4 k-mesh, 9×9×9 k-mesh for the density of states): 38 s on 16 vCPUs (Intel Xeon)."]}}